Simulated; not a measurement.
{"formula": "BaZrS3", "space_group": "Pnma", "property": "the electronic and static permittivities, Born charges and optical vibrations at Γ", "method": {"name": "the dielectric response, starting from the crystal as relaxed in r²SCAN+D3", "program": "our DFT code", "run_in": "r²SCAN+D3", "as_run": ["Our DFT code calculated the response to a field and the vibrations at Γ by perturbation theory in r²SCAN+D3, for the relaxed crystal. The k-mesh may be coarse for the vibrations. It wasn't refined further, since a small error in their forces would change the static permittivity by under 4%."], "by_quantity": ["birefringence: r²SCAN+D3, of the electrons alone, at long wavelengths; in size", "refractive index: r²SCAN+D3, of the electrons alone, at long wavelengths"], "in_general": "Perturbation theory gives the electronic permittivity and, except in most magnets, the Born charges. Where it can't take the ground state's functional, another stands in. Harmonic vibrations give the ions' part. Against measurements, r²SCAN's electronic permittivity was typically 5% off (HSE06's 2%), at worst 31% high or 66% low, and the top frequency 3%. Across 120 crystals, r²SCAN's static permittivity was typically 4% off below 20, and 21% above. Our DFT code gives the electrons' response and force constants. A repeat uses VASP. Our own scripts take slopes where runs give only forces or Berry phases, impose symmetry and sum rules, find the modes, and apply Gonze and Lee's formulas.", "caveats": ["In our tests r²SCAN's ε∞ was 7% above measurement in GaAs, but 29% in Cu₂O, whose band edge has d states."]}, "caution": "Some of these results are doubtful; see the notes after them.", "values": {"electronic_permittivity": 8.27, "static_permittivity": 61.8, "refractive_index": 2.876, "birefringence": 0.023, "lowest_optical_vibration_at_Γ_in_cm⁻¹": 54, "highest_vibration_at_Γ_without_the_longitudinal_shift_in_cm⁻¹": 429, "highest_vibration_at_Γ_with_the_longitudinal_shift_in_cm⁻¹": 429}, "structure": {"cell": {"a": 7.095, "b": 9.984, "c": 7.004}, "sites": [["Ba", "4c", 0.0472, 0.25, 0.49], ["Zr", "4a", 0, 0, 0], ["S", "4c", 0.4949, 0.25, 0.5636], ["S", "8d", 0.2104, 0.5332, 0.7103]], "relaxed_in": "r²SCAN+D3", "starting_structure": "a calculated one from the Materials Project"}, "notes_on_the_results": {"notes": ["Our DFT code calculated the response to a field and the vibrations at Γ by perturbation theory in r²SCAN+D3, for the relaxed crystal. The k-mesh may be coarse for the vibrations. It wasn't refined further, since a small error in their forces would change the static permittivity by under 4%.", "Electronic permittivity ε∞, with the ions held: 8.30 along a, 8.33 along b and 8.19 along c, with a mean of 8.27. Well below the gap and above the vibrations, the mean gives a refractive index of 2.876, and the birefringence is 0.023. In r²SCAN+D3, whose gaps are usually too narrow, the least direct gap is only 1.34 eV, so the index and the figures that follow from it may be too large. In our tests r²SCAN's ε∞ was 7% above measurement in GaAs, but 29% in Cu₂O, whose band edge has d states.", "Born charges in e, as means over directions: Ba +2.69, Zr +7.54, S1 −3.42 (principal values −6.15, −2.19 and −1.92), S2 −3.40 (principal values −6.06, −2.11 and −2.04).", "Static permittivity, with the ions free and the cell held: 57.6 along a, 64.2 along b and 63.6 along c, with a mean of 61.8. Of the 53.6 that the ions add to the mean, 8.37 comes from the vibration at 115 cm⁻¹ (kinetic energy 74% S, 13% Ba and 13% Zr), 8.30 from that at 115 cm⁻¹ (71% S and 24% Ba) and 8.19 from that at 71 cm⁻¹ (67% Zr and 27% Ba). The lowest vibration that adds 0.1 or more is at 54 cm⁻¹ (84% Zr), and adds 5.77. The polar vibrations' mean frequency, weighted by what each adds and taken over inverse squares, is 88 cm⁻¹.", "Optical vibrations at Γ, without the longitudinal shift, run from 54 to 429 cm⁻¹, and number 57. The lowest one's kinetic energy is 51% Ba, 34% Zr and 15% S, and the highest one's 100% S. With the field that a long polar wave brings, the polar vibrations reach 400 cm⁻¹ at most, so the highest frequency is still the 429 of one that isn't polar."], "on_the_method": {"caveats": ["In r²SCAN+D3, whose gaps are usually too narrow, the least direct gap is only 1.34 eV, so the index and the figures that follow from it may be too large."]}}, "run_times": {"this_calculation": ["Our DFT code, r²SCAN+D3 DFPT Γ-point phonons, permittivity and Born charges with their ground state (20 atoms, 72 k-points, further k-points of its own for the field's response): 3.2 min on 16 vCPUs (AMD EPYC)."]}}